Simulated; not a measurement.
{"material": "amorphous Si₄O₅N₂", "defect": "Te in place of Si", "method": "These results are calculated by density functional theory, in the hybrid HSE06 unless a key names another functional. The film is modelled by 6 periodic cells, with no surface, which were chosen from 32 for a low energy, a wide gap and few dangling bonds. First learned NEP potentials quenched them from the melt at about 4 K/ps and a chosen density, with springs against gas molecules, and the learned PET-MAD-S 1.6 annealed those. r²SCAN then aged each by keeping whichever of over 100 local disturbances lowered it, and r²SCAN+rVV10 relaxed it to zero stress. Plain r²SCAN then relaxed its atoms once more. Each site is a random Si atom of a cell. The film only relaxes about the defect, and isn't melted or annealed with it, so an impurity that was there during growth may be bonded otherwise. Our plane-wave PAW DFT code relaxed each charge at fixed volume and spin, first in r²SCAN (500 eV) from distorted starts and from the neighbouring charges' structures, and then in HSE06 (450 eV) from the best of those, at the k-point (¼, ¼, ¼), with Γ too for the band edges. Spin–orbit coupling and zero-point motion are left out. Charged cells have Kumagai and Oba's correction, and vertical levels that of Gake et al., both in our own code, with the film's dielectric constants from perturbation theory in r²SCAN, at Γ in one to three of its cells.", "known_error": "In our tests, mostly on vacancies, H and main-group guests in oxides and nitrides, a site's thermodynamic level in HSE06 moved by 0.05 eV in VASP at the same structures (root mean square), by 0.2 in a cell four times as large, and by 0.2 with 60% more starts, which moved a mean of six sites by 0.1. Most hardly moved, and a few by 1 eV or more. Those starts moved HSE06's vertical levels by 0.4 eV, and formation energies in both HSE06 and r²SCAN by 0.2, apart from two sites in Si₃N₄. Where we compared them, HSE06's gaps of such cells lay from about 1.5 eV under measured ones (SiO₂ and AlN) to about 1 over (Nb₂O₅), so whether a level near an edge is in a real film's gap isn't settled.", "check_against_measurements": "We found no measured level of an identified defect in an amorphous nitride. In HSE06, eleven vertical levels in amorphous oxides were 0.9 eV from measured absorption, photoemission and detrapping energies (root mean square), which misses our bar of 0.6, though an absorption also has the attraction that these leave out. The error in a change was 1.2 eV, against 2.1 for predicting none. HSE06's thermodynamic levels in two silicate glasses failed against redox potentials in melts: under 80% of pairs were in order, and changes were worse than predicting none. A melt compensates each charge and these cells don't, and the errors follow the defect's charge, by about 1 eV for each unit.", "warnings": ["Some of these results are doubtful; see the notes after them."], "definitions": "A level is the Fermi level at which two relaxed charges are equal in energy, whatever barrier lies between them. A vertical level keeps the atoms of its first charge, and has no attraction between electron and hole. Each method's edges are its own highest filled and lowest empty levels of the same cell with nothing added. They can be tail states, and they and the film's own traps can lie on the miscoordinated atoms that a fast quench leaves. U is the level at which a charge gains an electron less that at which it loses one. It is given only at sites where every carrier is on or beside the defect, and the spin on the Te changes in both steps with no bond between anions made or broken, so its mean needn't be the difference of the mean levels. A carrier counts as spread if under about half of it lies in a sphere of 15 atoms' volume. So small a cell can't hold a shallow, hydrogen-like state. A state with no unpaired electron is spin-restricted. Each method has its own state of each charge, which is the lowest that it found, except that one with a spread carrier has to be 0.7 eV lower to count, and one with a carrier trapped elsewhere 0.5 eV. Charges that weren't tried can be lower, as the film itself can trap further carriers. A bond is any contact within 0.45 Å of the covalent radii's sum that no third atom bridges at over 80°. Formation energies have the Fermi level at the method's own valence edge, and exchange atoms with trigonal Te and Si. They leave out what the glass itself gained, where undoing the defect shows a gain. If the Te held all the change, its formal valence would be the charge plus 4. An atom's spin or share is that in its Voronoi cell.", "charges_tried": ["+2", "+1", "0", "−1"], "site": "2 of 6", "place_angstrom": [0.61, 8.67, 1.5], "bonds_of_the_Si_that_was_there_in_r2scan": "O at 1.62, N at 1.68, N at 1.73, N at 1.79 Å", "the_host_cells_atoms_by_number_of_bonds_in_r2scan": {"N": {"3": 20}, "O": {"2": 50}, "Si": {"4": 40}}, "structure_before_relaxing_made_from_the_r2scan_host": {"lattice_angstrom": [[11.634, -0.256, 0.171], [-0.246, 10.845, -0.217], [0.17, -0.221, 11.274]], "positions_angstrom": {"N1": [8.32, 10.47, 7.7], "N2": [6.98, 2.44, 10.48], "N3": [9.08, 9.71, 2.35], "N4": [3.96, 1.21, 9.97], "N5": [8.33, 8.08, 0.65], "N6": [2.62, 1.89, 1.25], "N7": [1.81, 10.09, 5.14], "N8": [1.41, 1.36, 3.61], "N9": [5.89, -0.08, 9.21], "N10": [10.74, 10.32, 4.77], "N11": [5.42, 3.19, 5.36], "N12": [10.48, 3.26, 8.0], "N13": [1.07, 9.55, 2.85], "N14": [8.21, -0.28, 4.99], "N15": [11.22, 9.08, 0.45], "N16": [10.86, 7.43, 2.22], "N17": [5.6, 4.95, 9.58], "N18": [10.18, 1.37, 3.58], "N19": [5.34, 3.08, 8.09], "N20": [-0.11, 7.8, 4.72], "O21": [5.24, 10.31, 4.9], "O22": [11.15, 0.43, 7.83], "O23": [4.52, 2.61, 2.85], "O24": [7.87, 3.74, 8.15], "O25": [1.38, 0.36, 10.49], "O26": [5.9, 7.86, 4.61], "O27": [11.75, 2.07, 5.91], "O28": [9.12, 4.36, 5.88], "O29": [1.71, 5.86, 5.17], "O30": [5.25, 1.02, 0.85], "O31": [6.88, 5.55, 5.53], "O32": [10.81, 0.75, 0.96], "O33": [8.95, 2.41, 1.3], "O34": [11.31, 6.09, 7.1], "O35": [4.63, 5.37, 6.89], "O36": [10.32, 8.5, 7.99], "O37": [0.43, 4.8, 9.52], "O38": [9.09, 1.88, 6.39], "O39": [10.16, 10.27, 9.82], "O40": [7.41, 8.49, 9.22], "O41": [11.44, 5.17, 3.67], "O42": [3.54, 6.33, 0.11], "O43": [1.93, 2.99, 10.53], "O44": [6.6, 1.35, 3.65], "O45": [4.68, 5.6, 4.21], "O46": [3.8, 8.44, 5.98], "O47": [1.3, 2.67, 8.06], "O48": [5.39, 4.92, 1.01], "O49": [9.62, 3.59, 10.44], "O50": [6.78, 3.88, 3.09], "O51": [9.83, 5.87, 9.06], "O52": [6.67, 6.44, 2.63], "O53": [2.02, 3.88, 3.31], "O54": [6.73, 1.18, 6.71], "O55": [2.93, 9.96, 7.92], "O56": [6.09, 7.11, 11.06], "O57": [4.26, 7.54, 2.4], "O58": [2.06, 6.27, 2.49], "O59": [3.76, 0.11, 2.95], "O60": [8.78, 6.82, 6.79], "O61": [7.9, 4.72, 0.89], "O62": [6.95, 9.66, 11.48], "O63": [6.14, 9.01, 7.02], "O64": [4.24, 1.04, 7.07], "O65": [9.13, 6.36, 4.19], "O66": [6.45, 9.67, 2.68], "O67": [0.09, 3.08, 1.82], "O68": [2.95, 4.62, 8.71], "O69": [2.01, 8.18, 0.84], "O70": [1.51, 8.06, 6.86], "Si71": [2.51, 9.27, 6.49], "Si72": [5.29, 8.89, 5.67], "Si73": [1.54, 2.6, 2.43], "Si74": [11.56, 1.11, 4.63], "Si75": [6.72, -0.16, 4.16], "Si76": [0.34, 9.4, 4.43], "Si77": [10.49, 4.37, 9.31], "Si78": [3.0, 7.06, 1.46], "Si79": [7.26, 8.17, 10.78], "Si80": [9.61, -0.23, 3.99], "Si81": [10.37, 1.9, 1.97], "Si82": [0.77, 6.97, 5.93], "Si83": [4.51, 4.57, 8.3], "Si84": [8.27, 3.31, 0.14], "Si85": [5.83, 2.75, 3.75], "Si86": [5.39, 4.93, 5.53], "Si87": [6.72, 4.99, 1.93], "Si88": [8.46, 5.8, 5.57], "Si89": [2.5, 1.51, 10.84], "Si90": [2.34, -0.09, 3.72], "Si91": [1.65, 3.8, 9.18], "Si92": [5.25, 5.72, 11.05], "Si93": [8.2, 0.55, 6.51], "Si94": [1.43, 5.33, 3.64], "Si95": [11.58, -0.48, 11.16], "Si96": [4.25, 0.28, 8.54], "Si97": [6.59, 3.53, 9.15], "Si98": [11.54, 2.0, 7.51], "Si99": [5.68, 1.1, 10.53], "Si100": [7.59, 9.44, 1.58], "Si101": [9.94, 10.1, 8.23], "Si102": [10.06, 6.89, 7.78], "Si103": [6.86, 9.72, 8.29], "Si104": [9.06, 3.33, 7.1], "Si105": [5.33, 6.9, 3.45], "Si106": [5.42, 2.12, 6.72], "Si107": [4.08, 1.36, 1.93], "Si108": [10.67, 6.61, 3.7], "Si109": [9.84, 8.48, 1.32], "Te110": [0.61, 8.67, 1.5]}}, "gap_in_hse06_ev": 5.33, "gap_in_r2scan_ev": 4.35, "levels": [{"charges": "+2/+1", "above_valence_edge_in_hse06_ev": -0.32, "below_conduction_edge_in_hse06_ev": 5.64, "above_valence_edge_in_r2scan_ev": -0.89, "notes_on_hse06": ["Here it lies below the valence edge, so charge +2 is at best metastable."]}, {"charges": "+1/0", "above_valence_edge_in_hse06_ev": 0.51, "below_conduction_edge_in_hse06_ev": 4.81, "above_valence_edge_in_r2scan_ev": -0.1}, {"charges": "0/−1", "above_valence_edge_in_hse06_ev": 4.02, "below_conduction_edge_in_hse06_ev": 1.31, "above_valence_edge_in_r2scan_ev": 3.24}], "vertical_levels": [{"from_charge": "+2", "to_charge": "+1", "above_valence_edge_in_hse06_ev": 1.3, "below_conduction_edge_in_hse06_ev": 4.02}, {"from_charge": "+1", "to_charge": "+2", "above_valence_edge_in_hse06_ev": -1.54, "below_conduction_edge_in_hse06_ev": 6.86, "notes_on_hse06": ["Here it lies within the valence band."]}, {"from_charge": "+1", "to_charge": "0", "above_valence_edge_in_hse06_ev": 1.75, "below_conduction_edge_in_hse06_ev": 3.58}, {"from_charge": "0", "to_charge": "+1", "above_valence_edge_in_hse06_ev": -0.48, "below_conduction_edge_in_hse06_ev": 5.8, "notes_on_hse06": ["Here it lies within the valence band."]}, {"from_charge": "0", "to_charge": "−1", "above_valence_edge_in_hse06_ev": 5.81, "below_conduction_edge_in_hse06_ev": -0.48, "notes_on_hse06": ["Here it lies within the conduction band."]}, {"from_charge": "−1", "to_charge": "0", "above_valence_edge_in_hse06_ev": 2.13, "below_conduction_edge_in_hse06_ev": 3.2}], "u_by_charge_in_hse06_ev": {"+1": 0.83, "0": 3.5}, "states_in_hse06": [{"charge": "+2", "unpaired_electrons": 0, "formation_energy_in_r2scan_ev": 7.01, "correction_included_in_hse06_ev": 1.8, "bonds_of_the_added_Te": "N at 1.84, O at 1.86, N at 1.92, N at 1.96, O at 2.43 Å", "other_minima": [{"uncorrected_energy_over_this_in_hse06_ev": 0.8, "unpaired_electrons": 2, "carriers": "some trapped elsewhere in the film"}], "unpaired_electrons_tried_in_either_method": [0, 2], "starts": {"HSE06": 3, "r²SCAN": 16}, "largest_force_ev_per_angstrom": 0.04, "relaxed_positions_of_atoms_that_moved_over_0.15_angstrom": {"N15": [11.14, 8.96, 0.33], "N16": [10.67, 7.38, 2.23], "O25": [1.47, 0.22, 10.51], "O32": [10.97, 0.63, 1.05], "O33": [9.01, 2.26, 1.16], "O42": [3.55, 6.16, 0.15], "O43": [1.81, 2.87, 10.51], "O53": [2.03, 4.06, 3.08], "O58": [1.83, 6.55, 2.35], "O61": [7.99, 4.63, 0.97], "O69": [2.35, 8.3, 0.7], "Si90": [2.38, 0.06, 3.81], "Si109": [9.69, 8.49, 1.29], "Te110": [0.69, 8.52, 1.51]}}, {"charge": "+1", "unpaired_electrons": 1, "carriers": "on or beside the defect", "lowest_of_the_charges_tried_at_fermi_levels": "below 0.51 eV", "formation_energy_in_r2scan_ev": 6.11, "correction_included_in_hse06_ev": 0.54, "bonds_of_the_added_Te": "N at 1.90, N at 1.96, O at 1.98, N at 2.06 Å", "atoms_with_most_spin": [{"atom": "Te110", "spin": 0.29}, {"atom": "O69", "spin": 0.25, "from_the_added_atom_angstrom": 2.0, "bonds": "Si at 1.65, Te at 1.98 Å"}, {"atom": "N16", "spin": 0.23, "from_the_added_atom_angstrom": 2.1, "bonds": "Si at 1.70, Si at 1.70, Te at 2.06 Å"}], "unpaired_electrons_tried_in_either_method": [1], "starts": {"HSE06": 2, "r²SCAN": 18}, "largest_force_ev_per_angstrom": 0.031, "relaxed_positions_of_atoms_that_moved_over_0.15_angstrom": {"N3": [9.0, 9.85, 2.27], "N5": [8.19, 8.15, 0.66], "N15": [11.07, 9.0, 0.32], "N16": [10.54, 7.46, 2.29], "O25": [1.45, 0.21, 10.5], "O31": [6.86, 5.51, 5.69], "O32": [10.99, 0.68, 1.05], "O33": [9.0, 2.25, 1.19], "O41": [11.45, 5.28, 3.54], "O43": [1.8, 2.85, 10.5], "O52": [6.83, 6.37, 2.73], "O53": [2.03, 4.02, 3.14], "O57": [4.49, 7.48, 2.47], "O58": [2.08, 6.52, 2.46], "O61": [8.02, 4.62, 0.97], "O69": [2.62, 8.5, 0.86], "Si78": [3.27, 7.12, 1.49], "Si105": [5.51, 6.84, 3.54], "Si109": [9.68, 8.56, 1.32], "Te110": [0.71, 8.39, 1.37]}}, {"charge": "0", "unpaired_electrons": 0, "carriers": "on or beside the defect", "lowest_of_the_charges_tried_at_fermi_levels": "above 0.51 eV and below 4.02 eV", "formation_energy_in_r2scan_ev": 6.01, "bonds_of_the_added_Te": "N at 1.97, N at 2.00, O at 2.08, N at 2.14 Å", "unpaired_electrons_tried_in_either_method": [0, 2], "starts": {"HSE06": 1, "r²SCAN": 21}, "largest_force_ev_per_angstrom": 0.02, "relaxed_positions_of_atoms_that_moved_over_0.15_angstrom": {"N3": [8.95, 9.96, 2.23], "N5": [8.17, 8.2, 0.68], "N15": [11.02, 9.03, 0.33], "N16": [10.46, 7.55, 2.34], "O25": [1.43, 0.21, 10.49], "O26": [6.08, 7.85, 4.71], "O31": [6.88, 5.5, 5.73], "O32": [11.0, 0.74, 1.02], "O33": [8.98, 2.26, 1.21], "O39": [10.13, 10.44, 9.82], "O41": [11.5, 5.35, 3.46], "O43": [1.79, 2.85, 10.48], "O48": [5.54, 4.98, 1.04], "O52": [6.89, 6.36, 2.76], "O53": [2.02, 4.02, 3.16], "O57": [4.61, 7.52, 2.46], "O58": [2.24, 6.54, 2.55], "O61": [8.02, 4.62, 0.96], "O62": [6.79, 9.75, 11.44], "O65": [9.1, 6.28, 4.33], "O69": [2.74, 8.62, 0.95], "Si78": [3.33, 7.25, 1.52], "Si88": [8.45, 5.77, 5.72], "Si94": [1.48, 5.48, 3.53], "Si100": [7.45, 9.59, 1.53], "Si105": [5.57, 6.86, 3.55], "Si109": [9.66, 8.62, 1.35], "Te110": [0.71, 8.26, 1.25]}}, {"charge": "−1", "unpaired_electrons": 1, "carriers": "on or beside the defect", "lowest_of_the_charges_tried_at_fermi_levels": "above 4.02 eV", "formation_energy_in_r2scan_ev": 9.25, "correction_included_in_hse06_ev": 0.18, "bonds_of_the_added_Te": "N at 2.00, O at 2.09, N at 2.11 Å", "atoms_with_most_spin": [{"atom": "Te110", "spin": 0.56}, {"atom": "N16", "spin": 0.1, "from_the_added_atom_angstrom": 2.6, "bonds": "Si at 1.62, Si at 1.63 Å"}], "unpaired_electrons_tried_in_either_method": [1], "starts": {"HSE06": 1, "r²SCAN": 19}, "largest_force_ev_per_angstrom": 0.021, "relaxed_positions_of_atoms_that_moved_over_0.15_angstrom": {"N3": [8.96, 9.92, 2.23], "N5": [8.12, 8.15, 0.7], "N7": [1.8, 10.08, 4.99], "N10": [10.74, 10.34, 4.61], "N13": [1.05, 9.62, 2.67], "N15": [10.84, 9.07, 0.18], "N16": [10.49, 7.5, 2.26], "O26": [6.13, 7.82, 4.77], "O28": [9.21, 4.38, 6.02], "O31": [6.95, 5.46, 5.74], "O32": [11.0, 0.78, 1.03], "O33": [8.97, 2.26, 1.23], "O36": [10.31, 8.55, 8.14], "O39": [10.04, 10.61, 9.77], "O41": [11.51, 5.31, 3.48], "O42": [3.59, 6.24, 0.31], "O45": [4.85, 5.58, 4.32], "O48": [5.6, 5.01, 1.07], "O52": [7.0, 6.31, 2.84], "O53": [2.05, 4.04, 3.14], "O56": [5.96, 7.18, 10.93], "O57": [4.72, 7.4, 2.51], "O58": [2.27, 6.56, 2.62], "O61": [8.06, 4.62, 0.95], "O62": [6.79, 9.75, 11.46], "O65": [9.17, 6.3, 4.36], "O69": [3.06, 8.68, 1.12], "Si76": [0.31, 9.39, 4.22], "Si78": [3.39, 7.22, 1.63], "Si79": [7.13, 8.26, 10.8], "Si87": [6.91, 4.94, 2.0], "Si88": [8.52, 5.79, 5.72], "Si94": [1.48, 5.5, 3.54], "Si100": [7.46, 9.55, 1.55], "Si105": [5.67, 6.8, 3.61], "Si109": [9.68, 8.55, 1.31], "Te110": [0.99, 8.64, 0.92]}}], "notes_on_the_results": {"warnings": ["HSE06 often shares a hole between two O in silica, as at five of our six sites of Al there, where spin resonance finds it on one."]}}